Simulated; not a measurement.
{"formula": "Ta2Al", "space_group": "P4_2/mnm", "property": "vacancy", "of": {"defect": "Al vacancy", "site": ["Al", "2a", 0, 0, 0], "charge": 0}, "method": {"name": "r²SCAN supercell, relaxed in a fixed cell", "program": "dft", "known_error": "In 25 pure metals the vacancy's energy was 0.3 eV from the measured one on average and up to 1.1 eV off; no alloy or metallic compound was checked, and of magnetic compounds only two oxides, whose O vacancies were 0.3 and 0.9 eV too high."}, "notes": ["It is in a supercell of 60 atoms that repeats every 10.4 Å.", "In the compound the chemical potential of Al is at most its element's, and wherever it is lower, the vacancy costs less by as much.", "An element's sites are numbered in the order in which the structure lists them.", "The values leave out spin–orbit coupling."], "caution": "The crystal's structure or ground state is in some doubt; see the notes after the results.", "values": {"formation_energy_with_its_atom_put_in_its_element_eV": 3.54, "the_same_with_no_atom_moved_eV": 3.67, "element_as": "fcc Al (space group Fm-3m)", "change_of_net_moment_muB": 0.0}, "structure": {"cell": {"a": 9.904, "c": 5.188}, "sites": [["Ta", "4f", 0.3979, 0.3979, 0], ["Ta", "8i", 0.1291, 0.4644, 0], ["Ta", "8j", 0.1814, 0.1814, 0.2518], ["Al", "2a", 0, 0, 0], ["Al", "8i", 0.0664, 0.7377, 0]], "relaxed_in": "r²SCAN", "starting_structure": "a calculated one from the Materials Project"}, "ground_state": {"method": "r²SCAN", "program": "dft", "energy_above_hull_meV_per_atom": 0, "magnetic_order": "none"}, "notes_on_the_results": {"notes": ["Of the sites that DFT relaxed, the cheapest is Al1.", "Relaxing moves the nearest atoms: 4 Al by 0.09 Å inwards on average; 8 Ta by 0.02 Å outwards on average.", "A learned potential (PET-OMat) gave DFT its first guesses, and found no other low minimum by pushing the atoms around this vacancy. Also relaxed: Al2, 0.62 eV higher (its largest move is Al's 0.11 Å). That comparison is only on the relaxation's coarser k-points.", "The remaining notes are on the crystal's structure and ground state.", "Learned potentials relaxed some other structures of this formula and put them higher, and DFT didn't calculate them, so one may still be lower."]}, "run_times": {"this_property": ["The learned potential PET-OMat, relaxations of a supercell with a vacancy (59 atoms, 2 defect positions): 21 s on 16 vCPUs (AMD EPYC).", "r²SCAN relaxation in a fixed cell, 3 runs (3×3×3 k-mesh): from 31 s (60 atoms, 4 steps) to 65 s (59 atoms, 5 steps) on 16 vCPUs (AMD EPYC), summing to 2.1 min.", "r²SCAN single point, 8 runs: from 21 s (59 atoms, 3×3×3 k-mesh) to 1.8 min (59 atoms, 3×3×3 k-mesh, spin-polarised) on 16 vCPUs (AMD EPYC), summing to 8.1 min.", "r²SCAN single point (30 atoms, 54 k-points): 17 s on 4 vCPUs (AMD EPYC).", "Together these used 2.8 vCPU-hours.", "Its runs, timed or not, include those on the perfect crystal, but not any shared ones behind its element's energy."]}}